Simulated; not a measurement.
{"series": "on Si(100)-(2×1), with one H on each dimer atom: GeL₄ binds at Si–H and loses L as HL", "what_changes": "the ligand L", "about": "These values are gathered from the members' own records, and the series may have further members that aren't given here. A pair of members is compared in the methods that have both. The methods disagree on it if two put it in opposite orders, each by more than any stated margin, and it's otherwise too close to tell if one is within that margin. Signs are counted likewise. A percentage is null where the mean size is within the margin. Agreement between methods doesn't show that they're right.", "quantities": [{"quantity": "the barrier from the lowest earlier minimum on the surface to the saddle, in eV", "methods_and_checks": ["Plane-wave PAW DFT on slabs in VASP 6.6.1, with no zero-point terms. A learned potential proposed the structures, r²SCAN+rVV10 converged them, and any other method is a single point on those. This sort of step hasn't been checked against measurements. Where 17 of our saddles' energies from the gas were set against experiments, mostly for small molecules on silicon and metals, r²SCAN+rVV10 was off by 0.38 eV on average (70% of their mean size), and too low in 16. On the same structures the error was 0.30 eV (55%) in rev-vdW-DF2, 0.28 eV (51%) in RPBE. These checks, and any counts of repeated searches, are from calculations in our DFT code, another code. On our DFT code's structures for 81 cases, VASP's barriers and energies differed from that code's by a mean 0.016 eV in r²SCAN+rVV10 (1.4% of their mean size), by 0.009 eV or less in HSE06-D3(BJ) and RPBE (under 1%), and by 0.031 eV in rev-vdW-DF2 (3%). In the 38 quickest of 64 cases that were repeated whole, r²SCAN+rVV10's values differed by a median 0.013 eV (1%). But three of those searches ended with another path or site, and had values up to fourfold, or 1.5 eV, apart. RPBE has no dispersion term, so can put a state that dispersion binds, as it does a large adsorbed molecule, far too high. The methods' agreement is therefore also counted without it. A value “on a cluster” is a hybrid's on the slab, corrected to the named method on a cluster that is cut from it, and so isn't independent of that hybrid's."], "members": [{"member": "Br", "r²SCAN+rVV10": 1.58, "HSE06-D3(BJ)": 1.53, "rev-vdW-DF2": 1.37, "RPBE": 2.01, "ωB97M-V on a cluster": 1.75}, {"member": "Cl", "r²SCAN+rVV10": 1.64, "CCSD(T) on a cluster": 1.92, "HSE06-D3(BJ)": 1.64, "rev-vdW-DF2": 1.43, "RPBE": 2.11, "ωB97M-V on a cluster": 1.84}, {"member": "I", "note": "Its value was withheld."}, {"member": "NMe₂", "r²SCAN+rVV10": 0.92, "HSE06-D3(BJ)": 0.86, "rev-vdW-DF2": 0.81, "RPBE": 1.41, "ωB97M-V on a cluster": 1.05}, {"member": "OEt", "note": "Its own record lists a doubt.", "r²SCAN+rVV10": 1.45, "HSE06-D3(BJ)": 1.42, "rev-vdW-DF2": 1.33, "RPBE": 1.59, "ωB97M-V on a cluster": 1.66}, {"member": "OMe", "r²SCAN+rVV10": 1.45, "HSE06-D3(BJ)": 1.55, "rev-vdW-DF2": 1.33, "RPBE": 1.57, "ωB97M-V on a cluster": 1.76}], "agreement": {"margin": 0.03, "all methods but RPBE and ωB97M-V on a cluster and CCSD(T) on a cluster": {"on_each_member's_sign": {"agree": 5, "disagree": 0}, "on_each_pair's_order": {"agree": 8, "disagree": 0, "too_close_to_tell": 2}}, "all methods": {"on_each_member's_sign": {"agree": 5, "disagree": 0}, "on_each_pair's_order": {"agree": 8, "disagree": 0, "too_close_to_tell": 2}}, "HSE06-D3(BJ) against r²SCAN+rVV10": {"on_each_member's_sign": {"agree": 5, "disagree": 0}, "on_each_pair's_order": {"agree": 8, "disagree": 0, "too_close_to_tell": 2}, "mean_difference": -0.008, "mean_absolute_difference_as_percent_of_the_mean_size": 3.4, "mean_absolute_difference_in_changes_between_members_as_percent_of_their_mean_size": 23.6}, "rev-vdW-DF2 against r²SCAN+rVV10": {"on_each_member's_sign": {"agree": 5, "disagree": 0}, "on_each_pair's_order": {"agree": 9, "disagree": 0, "too_close_to_tell": 1}, "mean_difference": -0.154, "mean_absolute_difference_as_percent_of_the_mean_size": 10.9, "mean_absolute_difference_in_changes_between_members_as_percent_of_their_mean_size": 18.5}, "RPBE against r²SCAN+rVV10": {"on_each_member's_sign": {"agree": 5, "disagree": 0}, "on_each_pair's_order": {"agree": 9, "disagree": 0, "too_close_to_tell": 1}, "mean_difference": 0.33, "mean_absolute_difference_as_percent_of_the_mean_size": 23.4, "mean_absolute_difference_in_changes_between_members_as_percent_of_their_mean_size": 68.2}, "ωB97M-V on a cluster against r²SCAN+rVV10": {"on_each_member's_sign": {"agree": 5, "disagree": 0}, "on_each_pair's_order": {"agree": 8, "disagree": 0, "too_close_to_tell": 2}, "mean_difference": 0.204, "mean_absolute_difference_as_percent_of_the_mean_size": 14.5, "mean_absolute_difference_in_changes_between_members_as_percent_of_their_mean_size": 25.5}}}, {"quantity": "the largest rise on the whole way from the reactants to the products, any desorption included, in eV", "methods_and_checks": ["Plane-wave PAW DFT on slabs in VASP 6.6.1, with no zero-point terms. A learned potential proposed the structures, r²SCAN+rVV10 converged them, and any other method is a single point on those. This sort of step hasn't been checked against measurements. Where 17 of our saddles' energies from the gas were set against experiments, mostly for small molecules on silicon and metals, r²SCAN+rVV10 was off by 0.38 eV on average (70% of their mean size), and too low in 16. On the same structures the error was 0.30 eV (55%) in rev-vdW-DF2, 0.28 eV (51%) in RPBE. These checks, and any counts of repeated searches, are from calculations in our DFT code, another code. On our DFT code's structures for 81 cases, VASP's barriers and energies differed from that code's by a mean 0.016 eV in r²SCAN+rVV10 (1.4% of their mean size), by 0.009 eV or less in HSE06-D3(BJ) and RPBE (under 1%), and by 0.031 eV in rev-vdW-DF2 (3%). In the 38 quickest of 64 cases that were repeated whole, r²SCAN+rVV10's values differed by a median 0.013 eV (1%). But three of those searches ended with another path or site, and had values up to fourfold, or 1.5 eV, apart. RPBE has no dispersion term, so can put a state that dispersion binds, as it does a large adsorbed molecule, far too high. The methods' agreement is therefore also counted without it. A value “on a cluster” is a hybrid's on the slab, corrected to the named method on a cluster that is cut from it, and so isn't independent of that hybrid's."], "members": [{"member": "Br", "r²SCAN+rVV10": 1.58, "HSE06-D3(BJ)": 1.53, "rev-vdW-DF2": 1.37, "RPBE": 2.38, "ωB97M-V on a cluster": 1.75}, {"member": "Cl", "r²SCAN+rVV10": 1.64, "CCSD(T) on a cluster": 1.92, "HSE06-D3(BJ)": 1.64, "rev-vdW-DF2": 1.43, "RPBE": 2.37, "ωB97M-V on a cluster": 1.84}, {"member": "I", "note": "Its value was withheld."}, {"member": "NMe₂", "r²SCAN+rVV10": 0.92, "HSE06-D3(BJ)": 0.86, "rev-vdW-DF2": 0.81, "RPBE": 1.96, "ωB97M-V on a cluster": 1.05}, {"member": "OEt", "note": "Its own record lists a doubt.", "r²SCAN+rVV10": 1.45, "HSE06-D3(BJ)": 1.42, "rev-vdW-DF2": 1.33, "RPBE": 2.05, "ωB97M-V on a cluster": 1.66}, {"member": "OMe", "r²SCAN+rVV10": 1.45, "HSE06-D3(BJ)": 1.55, "rev-vdW-DF2": 1.33, "RPBE": 2.03, "ωB97M-V on a cluster": 1.76}], "agreement": {"margin": 0.03, "all methods but RPBE and ωB97M-V on a cluster and CCSD(T) on a cluster": {"on_each_member's_sign": {"agree": 5, "disagree": 0}, "on_each_pair's_order": {"agree": 8, "disagree": 0, "too_close_to_tell": 2}}, "all methods": {"on_each_member's_sign": {"agree": 5, "disagree": 0}, "on_each_pair's_order": {"agree": 7, "disagree": 0, "too_close_to_tell": 3}}, "HSE06-D3(BJ) against r²SCAN+rVV10": {"on_each_member's_sign": {"agree": 5, "disagree": 0}, "on_each_pair's_order": {"agree": 8, "disagree": 0, "too_close_to_tell": 2}, "mean_difference": -0.008, "mean_absolute_difference_as_percent_of_the_mean_size": 3.4, "mean_absolute_difference_in_changes_between_members_as_percent_of_their_mean_size": 23.6}, "rev-vdW-DF2 against r²SCAN+rVV10": {"on_each_member's_sign": {"agree": 5, "disagree": 0}, "on_each_pair's_order": {"agree": 9, "disagree": 0, "too_close_to_tell": 1}, "mean_difference": -0.154, "mean_absolute_difference_as_percent_of_the_mean_size": 10.9, "mean_absolute_difference_in_changes_between_members_as_percent_of_their_mean_size": 18.5}, "RPBE against r²SCAN+rVV10": {"on_each_member's_sign": {"agree": 5, "disagree": 0}, "on_each_pair's_order": {"agree": 8, "disagree": 0, "too_close_to_tell": 2}, "mean_difference": 0.75, "mean_absolute_difference_as_percent_of_the_mean_size": 53.3, "mean_absolute_difference_in_changes_between_members_as_percent_of_their_mean_size": 71.3}, "ωB97M-V on a cluster against r²SCAN+rVV10": {"on_each_member's_sign": {"agree": 5, "disagree": 0}, "on_each_pair's_order": {"agree": 8, "disagree": 0, "too_close_to_tell": 2}, "mean_difference": 0.204, "mean_absolute_difference_as_percent_of_the_mean_size": 14.5, "mean_absolute_difference_in_changes_between_members_as_percent_of_their_mean_size": 25.5}}}, {"quantity": "the saddle's energy from the gas, in eV", "methods_and_checks": ["Plane-wave PAW DFT on slabs in VASP 6.6.1, with no zero-point terms. A learned potential proposed the structures, r²SCAN+rVV10 converged them, and any other method is a single point on those. This sort of step hasn't been checked against measurements. Where 17 of our saddles' energies from the gas were set against experiments, mostly for small molecules on silicon and metals, r²SCAN+rVV10 was off by 0.38 eV on average (70% of their mean size), and too low in 16. On the same structures the error was 0.30 eV (55%) in rev-vdW-DF2, 0.28 eV (51%) in RPBE. These checks, and any counts of repeated searches, are from calculations in our DFT code, another code. On our DFT code's structures for 81 cases, VASP's barriers and energies differed from that code's by a mean 0.016 eV in r²SCAN+rVV10 (1.4% of their mean size), by 0.009 eV or less in HSE06-D3(BJ) and RPBE (under 1%), and by 0.031 eV in rev-vdW-DF2 (3%). In the 38 quickest of 64 cases that were repeated whole, r²SCAN+rVV10's values differed by a median 0.013 eV (1%). But three of those searches ended with another path or site, and had values up to fourfold, or 1.5 eV, apart. RPBE has no dispersion term, so can put a state that dispersion binds, as it does a large adsorbed molecule, far too high. The methods' agreement is therefore also counted without it. A value “on a cluster” is a hybrid's on the slab, corrected to the named method on a cluster that is cut from it, and so isn't independent of that hybrid's."], "members": [{"member": "Br", "r²SCAN+rVV10": 1.19, "HSE06-D3(BJ)": 0.91, "rev-vdW-DF2": 0.95, "RPBE": 2.38, "ωB97M-V on a cluster": 1.18}, {"member": "Cl", "r²SCAN+rVV10": 1.3, "CCSD(T) on a cluster": 1.49, "HSE06-D3(BJ)": 1.16, "rev-vdW-DF2": 1.08, "RPBE": 2.37, "ωB97M-V on a cluster": 1.39}, {"member": "I", "note": "Its value was withheld."}, {"member": "NMe₂", "r²SCAN+rVV10": 0.25, "HSE06-D3(BJ)": 0.1, "rev-vdW-DF2": 0.15, "RPBE": 1.96, "ωB97M-V on a cluster": 0.32}, {"member": "OEt", "note": "Its own record lists a doubt.", "r²SCAN+rVV10": 0.85, "HSE06-D3(BJ)": 0.72, "rev-vdW-DF2": 0.73, "RPBE": 2.05, "ωB97M-V on a cluster": 0.98}, {"member": "OMe", "r²SCAN+rVV10": 0.98, "HSE06-D3(BJ)": 1.03, "rev-vdW-DF2": 0.88, "RPBE": 2.03, "ωB97M-V on a cluster": 1.23}], "agreement": {"margin": 0.03, "all methods but RPBE and ωB97M-V on a cluster and CCSD(T) on a cluster": {"on_each_member's_sign": {"agree": 5, "disagree": 0}, "on_each_pair's_order": {"agree": 9, "disagree": 1}}, "all methods": {"on_each_member's_sign": {"agree": 5, "disagree": 0}, "on_each_pair's_order": {"agree": 7, "disagree": 1, "too_close_to_tell": 2}}, "HSE06-D3(BJ) against r²SCAN+rVV10": {"on_each_member's_sign": {"agree": 5, "disagree": 0}, "on_each_pair's_order": {"agree": 9, "disagree": 1}, "mean_difference": -0.13, "mean_absolute_difference_as_percent_of_the_mean_size": 16.4, "mean_absolute_difference_in_changes_between_members_as_percent_of_their_mean_size": 27.9}, "rev-vdW-DF2 against r²SCAN+rVV10": {"on_each_member's_sign": {"agree": 5, "disagree": 0}, "on_each_pair's_order": {"agree": 10, "disagree": 0}, "mean_difference": -0.156, "mean_absolute_difference_as_percent_of_the_mean_size": 17.1, "mean_absolute_difference_in_changes_between_members_as_percent_of_their_mean_size": 16.4}, "RPBE against r²SCAN+rVV10": {"on_each_member's_sign": {"agree": 5, "disagree": 0}, "on_each_pair's_order": {"agree": 8, "disagree": 0, "too_close_to_tell": 2}, "mean_difference": 1.24, "mean_absolute_difference_as_percent_of_the_mean_size": 136.1, "mean_absolute_difference_in_changes_between_members_as_percent_of_their_mean_size": 59.4}, "ωB97M-V on a cluster against r²SCAN+rVV10": {"on_each_member's_sign": {"agree": 5, "disagree": 0}, "on_each_pair's_order": {"agree": 9, "disagree": 1}, "mean_difference": 0.106, "mean_absolute_difference_as_percent_of_the_mean_size": 12.0, "mean_absolute_difference_in_changes_between_members_as_percent_of_their_mean_size": 23.8}}}, {"quantity": "the adsorption energy, in eV", "methods_and_checks": ["Plane-wave PAW DFT on slabs in VASP 6.6.1, with no zero-point terms. A learned potential proposed the structures, r²SCAN+rVV10 converged them, and any other method is a single point on those. This sort of step hasn't been checked against measurements. Where 17 of our saddles' energies from the gas were set against experiments, mostly for small molecules on silicon and metals, r²SCAN+rVV10 was off by 0.38 eV on average (70% of their mean size), and too low in 16. On the same structures the error was 0.30 eV (55%) in rev-vdW-DF2, 0.28 eV (51%) in RPBE. These checks, and any counts of repeated searches, are from calculations in our DFT code, another code. On our DFT code's structures for 81 cases, VASP's barriers and energies differed from that code's by a mean 0.016 eV in r²SCAN+rVV10 (1.4% of their mean size), by 0.009 eV or less in HSE06-D3(BJ) and RPBE (under 1%), and by 0.031 eV in rev-vdW-DF2 (3%). In the 38 quickest of 64 cases that were repeated whole, r²SCAN+rVV10's values differed by a median 0.013 eV (1%). But three of those searches ended with another path or site, and had values up to fourfold, or 1.5 eV, apart. RPBE has no dispersion term, so can put a state that dispersion binds, as it does a large adsorbed molecule, far too high. The methods' agreement is therefore also counted without it. A value “on a cluster” is a hybrid's on the slab, corrected to the named method on a cluster that is cut from it, and so isn't independent of that hybrid's."], "members": [{"member": "Br", "r²SCAN+rVV10": -0.39, "HSE06-D3(BJ)": -0.62, "rev-vdW-DF2": -0.43, "RPBE": 0.37, "ωB97M-V on a cluster": -0.57}, {"member": "Cl", "r²SCAN+rVV10": -0.34, "CCSD(T) on a cluster": -0.44, "HSE06-D3(BJ)": -0.48, "rev-vdW-DF2": -0.36, "RPBE": 0.26, "ωB97M-V on a cluster": -0.45}, {"member": "I", "note": "Its own record lists a doubt.", "r²SCAN+rVV10": -0.48, "HSE06-D3(BJ)": -0.81, "rev-vdW-DF2": -0.54, "RPBE": 0.35, "ωB97M-V on a cluster": -0.74}, {"member": "NMe₂", "r²SCAN+rVV10": -0.67, "HSE06-D3(BJ)": -0.76, "rev-vdW-DF2": -0.66, "RPBE": 0.56, "ωB97M-V on a cluster": -0.73}, {"member": "OEt", "note": "Its own record lists a doubt.", "r²SCAN+rVV10": -0.6, "HSE06-D3(BJ)": -0.7, "rev-vdW-DF2": -0.6, "RPBE": 0.46, "ωB97M-V on a cluster": -0.68}, {"member": "OMe", "r²SCAN+rVV10": -0.47, "HSE06-D3(BJ)": -0.53, "rev-vdW-DF2": -0.45, "RPBE": 0.45, "ωB97M-V on a cluster": -0.53}], "agreement": {"margin": 0.03, "all methods but RPBE and ωB97M-V on a cluster and CCSD(T) on a cluster": {"on_each_member's_sign": {"agree": 6, "disagree": 0}, "on_each_pair's_order": {"agree": 11, "disagree": 3, "too_close_to_tell": 1}}, "all methods": {"on_each_member's_sign": {"agree": 0, "disagree": 6}, "on_each_pair's_order": {"agree": 0, "disagree": 12, "too_close_to_tell": 3}}, "HSE06-D3(BJ) against r²SCAN+rVV10": {"on_each_member's_sign": {"agree": 6, "disagree": 0}, "on_each_pair's_order": {"agree": 11, "disagree": 3, "too_close_to_tell": 1}, "mean_difference": -0.158, "mean_absolute_difference_as_percent_of_the_mean_size": 32.2, "mean_absolute_difference_in_changes_between_members_as_percent_of_their_mean_size": 79.0}, "rev-vdW-DF2 against r²SCAN+rVV10": {"on_each_member's_sign": {"agree": 6, "disagree": 0}, "on_each_pair's_order": {"agree": 13, "disagree": 0, "too_close_to_tell": 2}, "mean_difference": -0.015, "mean_absolute_difference_as_percent_of_the_mean_size": 5.1, "mean_absolute_difference_in_changes_between_members_as_percent_of_their_mean_size": 24.9}, "RPBE against r²SCAN+rVV10": {"on_each_member's_sign": {"agree": 0, "disagree": 6}, "on_each_pair's_order": {"agree": 0, "disagree": 12, "too_close_to_tell": 3}, "mean_difference": 0.9, "mean_absolute_difference_as_percent_of_the_mean_size": 183.1, "mean_absolute_difference_in_changes_between_members_as_percent_of_their_mean_size": 180.8}, "ωB97M-V on a cluster against r²SCAN+rVV10": {"on_each_member's_sign": {"agree": 6, "disagree": 0}, "on_each_pair's_order": {"agree": 11, "disagree": 2, "too_close_to_tell": 2}, "mean_difference": -0.125, "mean_absolute_difference_as_percent_of_the_mean_size": 25.4, "mean_absolute_difference_in_changes_between_members_as_percent_of_their_mean_size": 60.7}}}, {"quantity": "the reaction energy, in eV", "methods_and_checks": ["Plane-wave PAW DFT on slabs in VASP 6.6.1, with no zero-point terms. A learned potential proposed the structures, r²SCAN+rVV10 converged them, and any other method is a single point on those. This sort of step hasn't been checked against measurements. Where 17 of our saddles' energies from the gas were set against experiments, mostly for small molecules on silicon and metals, r²SCAN+rVV10 was off by 0.38 eV on average (70% of their mean size), and too low in 16. On the same structures the error was 0.30 eV (55%) in rev-vdW-DF2, 0.28 eV (51%) in RPBE. These checks, and any counts of repeated searches, are from calculations in our DFT code, another code. On our DFT code's structures for 81 cases, VASP's barriers and energies differed from that code's by a mean 0.016 eV in r²SCAN+rVV10 (1.4% of their mean size), by 0.009 eV or less in HSE06-D3(BJ) and RPBE (under 1%), and by 0.031 eV in rev-vdW-DF2 (3%). In the 38 quickest of 64 cases that were repeated whole, r²SCAN+rVV10's values differed by a median 0.013 eV (1%). But three of those searches ended with another path or site, and had values up to fourfold, or 1.5 eV, apart. RPBE has no dispersion term, so can put a state that dispersion binds, as it does a large adsorbed molecule, far too high. The methods' agreement is therefore also counted without it. A value “on a cluster” is a hybrid's on the slab, corrected to the named method on a cluster that is cut from it, and so isn't independent of that hybrid's."], "members": [{"member": "Br", "r²SCAN+rVV10": -0.19, "HSE06-D3(BJ)": -0.49, "rev-vdW-DF2": -0.29, "RPBE": 0.42, "ωB97M-V on a cluster": -0.37}, {"member": "Cl", "r²SCAN+rVV10": -0.27, "CCSD(T) on a cluster": -0.4, "HSE06-D3(BJ)": -0.52, "rev-vdW-DF2": -0.37, "RPBE": 0.22, "ωB97M-V on a cluster": -0.39}, {"member": "I", "note": "Its own record lists a doubt.", "r²SCAN+rVV10": -0.14, "HSE06-D3(BJ)": -0.52, "rev-vdW-DF2": -0.23, "RPBE": 0.64, "ωB97M-V on a cluster": -0.43}, {"member": "NMe₂", "r²SCAN+rVV10": -0.74, "HSE06-D3(BJ)": -0.95, "rev-vdW-DF2": -0.81, "RPBE": 0.11, "ωB97M-V on a cluster": -0.75}, {"member": "OEt", "note": "Its own record lists a doubt.", "r²SCAN+rVV10": -0.51, "HSE06-D3(BJ)": -0.77, "rev-vdW-DF2": -0.64, "RPBE": 0.11}, {"member": "OMe", "note": "In RPBE another of its products lies lower.", "r²SCAN+rVV10": -0.44, "HSE06-D3(BJ)": -0.65, "rev-vdW-DF2": -0.54, "RPBE": 0.15}], "agreement": {"margin": 0.03, "all methods but RPBE and ωB97M-V on a cluster and CCSD(T) on a cluster": {"on_each_member's_sign": {"agree": 6, "disagree": 0}, "on_each_pair's_order": {"agree": 12, "disagree": 0, "too_close_to_tell": 3}}, "all methods": {"on_each_member's_sign": {"agree": 0, "disagree": 6}, "on_each_pair's_order": {"agree": 11, "disagree": 2, "too_close_to_tell": 2}}, "HSE06-D3(BJ) against r²SCAN+rVV10": {"on_each_member's_sign": {"agree": 6, "disagree": 0}, "on_each_pair's_order": {"agree": 12, "disagree": 0, "too_close_to_tell": 3}, "mean_difference": -0.268, "mean_absolute_difference_as_percent_of_the_mean_size": 70.3, "mean_absolute_difference_in_changes_between_members_as_percent_of_their_mean_size": 27.4}, "rev-vdW-DF2 against r²SCAN+rVV10": {"on_each_member's_sign": {"agree": 6, "disagree": 0}, "on_each_pair's_order": {"agree": 15, "disagree": 0}, "mean_difference": -0.0983, "mean_absolute_difference_as_percent_of_the_mean_size": 25.8, "mean_absolute_difference_in_changes_between_members_as_percent_of_their_mean_size": 8.0}, "RPBE against r²SCAN+rVV10": {"on_each_member's_sign": {"agree": 0, "disagree": 6}, "on_each_pair's_order": {"agree": 14, "disagree": 0, "too_close_to_tell": 1}, "mean_difference": 0.657, "mean_absolute_difference_as_percent_of_the_mean_size": 172.1, "mean_absolute_difference_in_changes_between_members_as_percent_of_their_mean_size": 57.6}, "ωB97M-V on a cluster against r²SCAN+rVV10": {"on_each_member's_sign": {"agree": 4, "disagree": 0}, "on_each_pair's_order": {"agree": 3, "disagree": 2, "too_close_to_tell": 1}, "mean_difference": -0.15, "mean_absolute_difference_as_percent_of_the_mean_size": 44.8, "mean_absolute_difference_in_changes_between_members_as_percent_of_their_mean_size": 47.9}}}]}